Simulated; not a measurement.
{"material": "rutile TiO₂ with 1 Lu for Ti and 1 F for O in 16 formula units, in the lowest arrangement found, stress-free", "wanted": "its energy against competing phases", "series": ["rutile TiO₂ with 1 M for Ti and 1 F for O in 16 formula units, in the lowest arrangement found, stress-free: M changes", "rutile TiO₂ with n times 1 Lu for Ti and 1 F for O, in the lowest arrangement found, stress-free: the share changes", "rutile TiO₂ with 1 Lu for Ti in 16 formula units, made neutral, in the lowest arrangement found, stress-free: what makes it neutral changes"], "method": "Plane-wave PAW DFT in VASP 6.6.1 (a patched build, r10), at 0 K and without spin, in a neutral periodic cell, Ti₁₅LuO₃₁F. It has a cutoff of 600 eV, mostly the GW potentials, a correction for Pulay stress, and 8 k-points, moved a quarter of a step off Γ. The 4f shell of Lu is held in the core. The learned potential PET-MAD relaxed all 8 distinct arrangements of the added and missing atoms. It then searched for distortions from 178 shaken starts, and PBEsol relaxed its lowest 6 minima and went on from the lowest. The arrangements had two searches, of which the second and longer favoured symmetric ones, and replaced the first only if PBEsol put it 3 meV per formula unit lower. Each functional relaxed the atoms and the lattice itself, and went on downhill wherever a vibration at Γ was unstable, alone or with a strain, whose stiffness was taken from the learned potential. So only distortions with this cell's period were tried. Each other phase has its own search and relaxations, in a cell and on a k-mesh of its own. The α-PbO₂-type cell had no test of its vibrations in DFT. HSE06's energies are for the r²SCAN+rVV10 structures, as PBEsol's on a fine k-mesh plus the hybrid's change from it on a coarse one.", "definitions": "A formula unit is that of the undoped host, TiO₂, with its share of any added or missing atoms. Energies have no zero-point or thermal part, and no surfaces. A cell's framework is the bonds of the cations on Ti's sites, up to 1.3 times each one's mean length. The cell counts as its phase while it keeps most of the ideal framework's bonds, gains few others, and keeps roughly its shape, so it may be tilted, distorted, or rebuilt around a dopant. Coordinations are Hoppe's effective ones.", "known_errors": ["Against measurements, where the first method is judged by marks that were set beforehand.", "The enthalpy from undoped rutile to anatase, brookite and α-PbO₂-type TiO₂, in r²SCAN+rVV10, PBEsol, the LDA and HSE06: 3 changes are off by 169%, 287%, 240% and 305% of their mean size (mark 50%); the sign is right in 0, 0, 0 and 0 of 3 (mark 100%). That misses.", "Every method here puts undoped anatase, brookite and α-PbO₂-type TiO₂ below rutile, though all three are measured to lie above it.", "In four cases, finer k-meshes moved these energies by up to 1.5 meV per formula unit (6% of that difference), and HSE06's by up to 4 meV (1% of that one).", "A doped cell is one arrangement, and not an average over them. So the arrangement, and the cell's shape, can decide the sign of a change, and of a trend with the share.", "The learned potential slightly favours polar forms. Of the first 135 cells that were searched again from another seed, two ended lower, by 1 and 4 meV per formula unit. "], "the anatase phase's energy over the rutile one's, in meV per formula unit": {"r²SCAN+rVV10": 4.4, "PBEsol": -55.9, "LDA": -26.2, "HSE06": -88.3, "methods_agree_on_the_sign": "no"}, "the α-PbO₂-type phase's energy over the rutile one's, in meV per formula unit": {"r²SCAN+rVV10": -31.0, "PBEsol": -25.5, "LDA": -34.0, "HSE06": -11.1, "methods_agree_on_the_sign": "yes"}, "changes": {"from": "rutile TiO₂, stress-free", "the anatase phase's energy over the rutile one's, in meV per formula unit": {"r²SCAN+rVV10": 8.7, "PBEsol": 6.9, "LDA": 8.4, "HSE06": 3.0, "methods_agree_on_the_sign": "yes"}, "the α-PbO₂-type phase's energy over the rutile one's, in meV per formula unit": {"r²SCAN+rVV10": -4.4, "PBEsol": -3.1, "LDA": -5.5, "HSE06": -4.9, "methods_agree_on_the_sign": "yes"}}, "each_phase_in_r²SCAN+rVV10": {"rutile": {"space_group": "Cm", "a_b_c_A": [4.611, 4.611, 2.978], "volume_per_formula_unit_A3": 31.66, "mean_bond_A_and_coordination": {"Ti": [1.953, 5.9], "Lu": [2.121, 6.0]}, "framework's_bonds": {"ideal": 96, "lost": 0, "new": 0}, "largest_shift_from_an_ideal_site_A": 0.22, "HSE06_gap_eV": 3.49}, "anatase": {"space_group": "Pm", "a_b_c_A": [3.783, 3.797, 9.693], "volume_per_formula_unit_A3": 34.8, "mean_bond_A_and_coordination": {"Ti": [1.942, 5.9], "Lu": [2.139, 5.9]}, "framework's_bonds": {"ideal": 96, "lost": 1, "new": 0}, "largest_shift_from_an_ideal_site_A": 0.46, "HSE06_gap_eV": 3.72}, "α-PbO₂-type": {"space_group": "P1", "a_b_c_A": [4.571, 5.514, 4.922], "volume_per_formula_unit_A3": 31.01, "mean_bond_A_and_coordination": {"Ti": [1.939, 5.5], "Lu": [2.128, 5.9]}, "framework's_bonds": {"ideal": 96, "lost": 0, "new": 0}, "largest_shift_from_an_ideal_site_A": 0.26, "HSE06_gap_eV": 4.33}}, "run_times": ["a search with the learned potential PET-MAD, 3 runs (48 atoms): 167 to 246 s each on 16 vCPUs (AMD EPYC, Intel Xeon).", "a search with the learned potential PET-MAD, 3 runs (48 atoms): 312 to 450 s each on 32 vCPUs (AMD EPYC).", "PBEsol relaxation in VASP, 19 runs (48 atoms): 86 to 1,264 s each on 32 vCPUs (AMD EPYC, Intel Xeon).", "PBEsol forces on displaced atoms in VASP, 21 runs (48 atoms): 1,204 to 4,765 s each on 32 vCPUs (AMD EPYC, Intel Xeon).", "r²SCAN+rVV10 relaxation in VASP, 5 runs (48 atoms): 651 to 2,007 s each on 32 vCPUs (AMD EPYC, Intel Xeon).", "PBEsol permittivity and Born charges by perturbation theory in VASP, 3 runs (48 atoms): 2,705 to 5,586 s each on 32 vCPUs (AMD EPYC, Intel Xeon).", "r²SCAN+rVV10 forces on displaced atoms in VASP, 14 runs (48 atoms): 569 to 1,928 s each on 32 vCPUs (AMD EPYC, Intel Xeon).", "r²SCAN+rVV10 relaxation under constant forces in VASP, 8 runs (48 atoms): 1,454 to 3,055 s each on 32 vCPUs (AMD EPYC, Intel Xeon).", "r²SCAN+rVV10 levels on a fine mesh in VASP (48 atoms): 1,750 s on 32 vCPUs (AMD EPYC).", "PBEsol relaxation under constant forces in VASP, 6 runs (48 atoms): 464 to 1,341 s each on 32 vCPUs (AMD EPYC, Intel Xeon).", "PBEsol levels on a fine mesh in VASP, 4 runs (48 atoms): 688 to 1,015 s each on 32 vCPUs (AMD EPYC, Intel Xeon).", "LDA relaxation in VASP, 4 runs (48 atoms): 246 to 1,324 s each on 32 vCPUs (AMD EPYC).", "LDA forces on displaced atoms in VASP, 7 runs (48 atoms): 313 to 2,174 s each on 32 vCPUs (AMD EPYC, Intel Xeon).", "LDA permittivity and Born charges by perturbation theory in VASP (48 atoms): 6,237 s on 32 vCPUs (Intel Xeon).", "LDA relaxation under constant forces in VASP, 2 runs (48 atoms): 839 to 1,227 s each on 32 vCPUs (AMD EPYC, Intel Xeon).", "LDA levels on a fine mesh in VASP (48 atoms): 842 s on 32 vCPUs (Intel Xeon).", "HSE06 single point in VASP, 3 runs (48 atoms): 1,596 to 2,073 s each on 32 vCPUs (AMD EPYC, Intel Xeon).", "dielectric-dependent hybrid single point in VASP (48 atoms): 1,705 s on 32 vCPUs (AMD EPYC)."]}